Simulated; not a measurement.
{"formula": "CaSn3Se4", "space_group": "Pm", "property": "relaxed structure and formation energy", "method": {"name": "r²SCAN+rVV10", "program": "dft"}, "notes": ["The values with spin–orbit coupling rest on a further run, with no atom moved. All the others leave it out.", "The hull is built from a list of measured and predicted phases of these elements, in the same method. Most of those were relaxed by a learned potential and then loosely by DFT, which in a few left the potential's cell as it was.", "A label such as Sn1 counts that element's sites, in the structure's order.", "The formation energy is relative to fcc Ca, grey Sn and trigonal Se.", "Our list of phases has no other structure of this formula, so none was compared."], "caution": "Some of these results are doubtful; see the notes after them.", "values": {"formation_energy_eV_per_atom": -0.9, "energy_above_hull_meV_per_atom": 43, "cohesive_energy_eV_per_atom": 3.83, "band_gap_eV": 0.46, "gap_is_direct": false, "least_direct_gap_eV": 0.6, "density_g_per_cm3": 5.5, "volume_Å3_per_atom": 26.88, "magnetic_order": "none", "formation_energy_with_spin_orbit_eV_per_atom": -0.892, "band_gap_with_spin_orbit_eV": 0.39, "least_direct_gap_with_spin_orbit_eV": 0.52, "dimensions_of_bonding": 3, "is_polar": true, "nearest_neighbours_Å": {"Sn–Se": 2.74, "Ca–Se": 2.9}, "neighbours": {"Ca": "6 Se at 2.90 to 3.03 Å [CaSe₆ octahedron, angles 85 to 96°]", "Sn1": "6 Se at 2.78 to 3.29 Å [SnSe₆ octahedron, uneven bonds, angles 79 to 113°]", "Sn2": "6 Se (3 at 2.79, 2 at 3.25 and 1 at 3.41 Å)", "Sn3": "6 Se at 2.74 to 3.18 Å [SnSe₆ octahedron, uneven bonds, angles 84 to 93°]", "Se1": "5 Sn (2 at 2.88, 1 at 3.05 and 2 at 3.14 Å) and 1 Ca at 3.03 Å", "Se2": "5 Sn (2 at 2.79, 1 at 3.17 and 2 at 3.25 Å) and 1 Ca at 2.90 Å", "Se3": "2 Sn at 2.79 and 3.18 Å and 4 Ca (2 at 3.01 and 2 at 3.02 Å)", "Se4": "6 Sn (3 at 2.74 to 2.78 and 3 at 3.29 to 3.41 Å)"}, "shortest_distances_of_other_pairs_Å": {"Sn–Sn": 3.76}, "lowest_mixture_of_other_formulas": [{"formula": "SnSe", "space_group": "Pnma", "share_of_atoms": 0.75, "formation_energy_eV_per_atom": -0.478, "structure_is_from": "the Materials Project"}, {"formula": "CaSe", "space_group": "Fm-3m", "share_of_atoms": 0.25, "formation_energy_eV_per_atom": -2.337, "structure_is_from": "the Materials Project"}], "energy_above_that_mixture_meV_per_atom": 43}, "structure": {"cell": {"a": 4.314, "b": 4.197, "c": 11.948, "beta": 96.36}, "sites": [["Ca", "1a", 0, 0, 0], ["Sn", "1a", 0.1027, 0, 0.5094], ["Sn", "1b", 0.4648, 0.5, 0.7503], ["Sn", "1b", 0.5771, 0.5, 0.2527], ["Se", "1a", 0.1198, 0, 0.2547], ["Se", "1a", 0.8923, 0, 0.7557], ["Se", "1b", 0.4962, 0.5, 0.9849], ["Se", "1b", 0.6787, 0.5, 0.4835]], "relaxed_in": "r²SCAN+rVV10", "before_relaxation": {"source": "a calculated one from the Open Quantum Materials Database", "space_group": "Pm", "cell": {"a": 4.297, "b": 4.262, "c": 12.044, "beta": 95.52}, "sites": [["Ca", "1a", 0, 0, 0], ["Sn", "1a", 0.1447, 0, 0.5053], ["Sn", "1b", 0.4571, 0.5, 0.7549], ["Sn", "1b", 0.6156, 0.5, 0.2556], ["Se", "1a", 0.1385, 0, 0.2557], ["Se", "1a", 0.8991, 0, 0.7574], ["Se", "1b", 0.4976, 0.5, 0.9908], ["Se", "1b", 0.7035, 0.5, 0.4877]]}}, "notes_on_the_results": {"notes": ["DFT reaches this structure both by itself and after a learned potential has taken the relaxation's first steps. No distortion of lower symmetry was looked for, except any that an order of spins or orbitals brings, so the crystal may be unstable against one.", "With a gap as narrow as this crystal's, r²SCAN+rVV10 can put the wrong valley lowest, as it does in Ge.", "Through its 6 Se, Ca shares edges with 4 Ca and 8 Sn, and corners with 4 Ca (Ca–Se–Ca 173°) and 2 Sn. Through its 6 Se, Sn1 shares edges with 12 Sn, and corners with 2 Ca and 4 Sn (Sn–Se–Sn 165°). Through their 6 Se, Sn2 and Sn3 each share edges with 4 Ca and 8 Sn, and corners with 6 Sn (Sn–Se–Sn 155 to 176°).", "No moments survive from a start with parallel spins.", "The band gap is indirect, from a point near k = (0.44, 0, −0.32) to a point near k = (0, 0.41, 0). The least direct gap lies at a point near k = (0.46, 0, −0.34). Here k is in the reciprocal axes of the conventional cell.", "In r²SCAN+rVV10, a gap as narrow as this crystal's is often half the real one, or less."], "on_the_method": {"known_error": "On compounds with a large volume per atom in our tests, it missed measured formation enthalpies by 0.06 eV per atom and volumes by 1.7% on average. Its competing phases and elements may have used any of our builds. Put on one zero, their energies agreed within 0.13 meV per atom in nine of ten, but about one magnetic run in fifty ended in another state."}}, "run_times": {"relaxation_and_ground_state": ["The learned potential PET-MAD, first guess at the structure, which DFT may not use (8 atoms): 10 s on 4 vCPUs (Intel Xeon).", "r²SCAN+rVV10 single point, 3 runs (8 atoms): from 15 s (60 k-points) to 22 s (50 k-points, spin-polarised) on 4 vCPUs (AMD EPYC), summing to 55 s.", "r²SCAN+rVV10 relaxation, 2 runs (8 atoms): 23 s (100 k-points, 10 steps) and 23 s (168 k-points, 6 steps) on 16 vCPUs (AMD EPYC).", "r²SCAN+rVV10 relaxation, 2 runs (8 atoms, 50 k-points): 23 s (6 steps) and 27 s (7 steps) on 4 vCPUs (AMD EPYC).", "r²SCAN+rVV10 single point with band energies, 2 runs (8 atoms, 100 k-points): 13 s (bands at 192 k-points) and 32 s (bands at 55 k-points) on 16 vCPUs.", "r²SCAN+rVV10 single point with band energies (8 atoms, 100 k-points, bands at 49 k-points): 30 s on 4 vCPUs (AMD EPYC).", "r²SCAN+rVV10+SOC single point with band energies (8 atoms, 60 k-points, bands at 13 k-points): 13 s on 16 vCPUs (AMD EPYC).", "Together these used 37 vCPU-minutes."]}}